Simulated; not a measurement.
{"material": "amorphous SiO₂/largely crystalline HfO₂ with an oxide layer of 50% Ce and 50% Yb, at 3.6×10¹⁴ cations/cm²", "family": "thinner and thicker dipole layers between amorphous silica and largely crystalline hafnia", "design": {"dopant": "Ce", "codopant": "Yb", "share": 50, "cations": 4}, "added_cations_1e14_per_cm2": {"Ce": 1.81, "Yb": 1.81}, "method": "Learned potentials made this structure. NEP89 quenched the two films, and PET-MAD relaxed them, and then, with every mass set to 25 u, melted the middle of the stack at 5000 K, held it at 3200 K for 4.5 ps, cooled it to 1400 K in 9 ps and then to 100 K, and relaxed it. r²SCAN in VASP at 420 eV (PAW, Γ point, dipole correction) then relaxed it for up to 12 steps, towards 0.12 eV/Å. Atoms tagged 0 stayed where the potentials put them, and those tagged 2 moved as one body. A threshold shift is the vacuum step of a blank, which is the same stack with a layer of HfO₂, less this stack's. The learned potential is poor for open 4f shells, so it melted Lu in place of Yb, and only the DFT relaxation tells the two apart. There Yb is trivalent, with its 4f electrons held in the core, so their levels are left out of the gap. Our DFT code has no PAW file of Eu, Gd or Yb with 4f in the core, so VASP calculated these cells. The undoped ones are our DFT code's. The blank's layer has as many cations as this one. What HSE06 adds to the blank is taken from a blank with eight. No cell was tested for whether bonds still join the silica to the hafnia.", "check_against_measurements": "At this dose the method failed its check. With La, Al and Y, mean shifts from the blank were 0.165 V off, where predicting no shift gives 0.166, though the three came out in the measured order. From the stack with no layer, which wasn't the check's zero, they were 0.05 V off. The measured values were interpolated or scaled from other doses, and the other elements and quantities are unchecked at this one. No measured shift was compared for Ce. No measured shift was compared for Yb.", "limits": "There is no silicon channel, gate metal or fixed charge, and the layer was put at the interface by hand. The potentials have no explicit long-range electrostatics. PET-MAD's energies favour large dipoles more than r²SCAN's do, so it probably exaggerates differences between layers. The slab's free faces can set its gap. The melt's height is fixed by an assumed volume for each oxide, which the added thickness mostly repeats.", "note": "This is one small glass. Its step scatters from glass to glass by 0.6 to 1.2 V, depending on the layer, so only the mean of many is a prediction. A state's shares are of its weight inside VASP's PAW spheres, and another division would give other shares.", "zero_of_the_shifts": "The blank only adds HfO₂ to HfO₂, which should shift nothing, yet its vacuum step lies 0.21 ± 0.05 V from that of the stack with no layer, for an unknown cause. So the zero of these shifts is unsure by about that much, and those from the blank were mostly more negative than the measured ones.", "threshold_shift_of_all_cells_V": {"mean": -0.228, "standard_error": 0.074, "cells": 122, "mean_from_the_stack_with_no_layer": -0.015}, "r2SCAN": {"vacuum_step_hafnia_less_silica_eV": -0.677, "slab_gap_eV": 1.788, "highest_filled_state_shares": {"O": 0.95, "Si": 0.0, "Hf": 0.05, "Yb": 0.0, "Ce": 0.0}, "lowest_empty_state_shares": {"O": 0.01, "Si": 0.0, "Hf": 0.0, "Yb": 0.0, "Ce": 0.99}, "threshold_shift_V": -0.593, "largest_force_left_eV_per_angstrom": 0.383, "dopants": {"Ce": {"effective_coordination_number": 3.51, "oxygen_bond_angstrom": 2.099, "share_of_its_oxygens_on_Si": 0.38, "share_of_its_oxygens_on_Hf": 0.5}, "Yb": {"effective_coordination_number": 4.41, "oxygen_bond_angstrom": 2.144, "share_of_its_oxygens_on_Si": 0.56, "share_of_its_oxygens_on_Hf": 0.33}}, "Si_O_Si_bridges": 44, "oxygens_on_one_Si": 8, "O_O_bonds": 0}, "structure_from_the_learned_potentials": {"cell_angstrom": [10.5, 10.5, 28.0], "elements": "O O Si Si O O O O O Si O O O Si Si Si O O Si O Si O O Si O Si O Si O O O O O O O Si Si O Si O Si Si Si O O O Si Si O Si O O O O Si O O Si O O O O O O Si O O O O O Si O Hf O O O O Hf Hf Hf O O O O O Hf O Hf O Hf O O O O Hf Hf O O Hf O O O Hf Hf Hf O O O O Hf O O Hf O O Hf Hf O O O O O O O O Hf O Hf O O O O Hf O O O Hf Hf O Hf O O Hf O O O O O O Yb O O Ce Yb Ce", "tags": "01011100010100111110101100111011011000000010000101000001101110110101001122121222111121212111222212121112122211222112112212211112111212212221121211111111111", "positions_angstrom": [[4.548, 9.423, 6.274], [9.864, 3.427, 9.375], [1.286, 8.733, 8.883], [0.766, 2.667, 9.679], [3.781, 1.706, 13.578], [3.228, 1.055, 10.539], [8.358, 1.677, 8.444], [8.595, 7.397, 7.737], [8.01, 4.345, 7.549], [4.684, 6.37, 10.26], [7.079, 8.586, 5.784], [0.63, 1.595, 10.949], [4.397, 6.359, 8.661], [4.321, 5.8, 7.164], [5.291, 8.371, 12.431], [3.276, 0.126, 13.631], [8.655, 8.554, 10.022], [7.383, 3.064, 10.814], [9.838, 6.023, 11.583], [0.946, 1.65, 8.426], [9.329, 7.337, 9.179], [2.76, 8.645, 8.195], [5.828, 1.14, 9.623], [3.131, 3.194, 13.993], [8.089, 6.135, 5.558], [7.242, 4.876, 6.204], [6.888, 8.604, 12.216], [4.399, 1.918, 9.795], [4.519, 9.757, 12.97], [6.336, 0.711, 5.302], [4.789, 7.855, 10.937], [3.446, 5.669, 11.0], [6.229, 2.314, 7.341], [4.91, 7.252, 13.538], [2.464, 3.921, 12.695], [0.662, 1.818, 6.815], [0.393, 9.435, 6.208], [3.767, 2.085, 8.276], [6.037, 2.273, 5.744], [2.039, 2.406, 6.239], [8.977, 3.139, 8.013], [6.831, 1.205, 8.342], [1.843, 0.404, 11.074], [0.237, 0.528, 5.909], [6.647, 10.227, 7.721], [4.456, 2.57, 5.603], [3.451, 2.866, 6.858], [8.427, 8.775, 11.652], [1.895, 8.942, 5.766], [2.16, 4.814, 11.374], [9.952, 2.892, 6.73], [6.951, 3.549, 5.232], [3.434, 4.455, 7.14], [9.718, 8.455, 5.615], [8.378, 7.651, 6.15], [4.771, 3.203, 10.72], [1.841, 3.77, 10.122], [3.227, 8.516, 6.621], [8.819, 10.311, 11.908], [0.97, 5.896, 11.545], [1.99, 0.021, 12.624], [3.613, 6.975, 6.294], [6.303, 4.43, 12.809], [6.021, 5.475, 10.466], [6.135, 9.835, 6.223], [9.152, 6.009, 10.088], [0.512, 7.299, 9.059], [9.315, 7.462, 12.252], [0.296, 9.447, 7.821], [5.799, 5.492, 6.598], [6.167, 4.021, 11.221], [1.402, 9.604, 10.233], [1.396, 0.06, 21.238], [5.231, 8.815, 20.759], [9.058, 7.055, 18.844], [0.028, 0.064, 22.711], [1.08, 7.062, 19.146], [9.233, 1.81, 22.338], [1.396, 7.06, 21.237], [9.233, 8.809, 22.341], [6.322, 3.578, 19.109], [3.835, 3.406, 18.33], [3.538, 5.503, 16.89], [8.778, 8.794, 17.037], [5.276, 7.063, 22.717], [7.631, 7.066, 17.316], [8.088, 0.06, 22.767], [4.87, 5.298, 18.651], [2.508, 1.81, 20.955], [10.146, 5.292, 18.655], [6.165, 5.422, 17.198], [1.011, 5.398, 17.123], [0.029, 7.063, 22.712], [8.088, 3.561, 22.765], [3.981, 8.809, 22.342], [6.645, 7.061, 21.243], [4.48, 3.852, 14.595], [10.481, 5.316, 20.754], [2.259, 10.322, 17.105], [7.756, 1.811, 20.955], [9.091, 0.058, 18.828], [7.203, 0.2, 15.288], [7.64, 3.533, 17.48], [1.396, 3.561, 21.238], [4.973, 8.77, 18.597], [8.088, 7.06, 22.768], [5.277, 0.062, 22.716], [7.757, 5.312, 20.954], [1.331, 1.74, 17.213], [5.041, 1.788, 18.694], [7.759, 8.81, 20.955], [5.277, 3.562, 22.717], [3.98, 5.31, 22.343], [6.284, 8.739, 17.126], [3.783, 6.997, 19.004], [3.981, 1.809, 22.344], [7.608, 10.485, 17.292], [6.344, 7.077, 19.079], [10.482, 8.815, 20.755], [5.23, 5.315, 20.76], [3.537, 8.614, 17.12], [0.028, 3.562, 22.71], [2.836, 3.561, 22.765], [6.334, 0.038, 19.067], [3.824, 0.25, 18.352], [10.276, 1.767, 18.605], [8.745, 5.244, 17.113], [6.646, 0.06, 21.244], [6.171, 1.809, 17.084], [1.13, 3.608, 19.028], [9.122, 3.524, 18.947], [2.836, 0.06, 22.766], [2.318, 7.056, 17.564], [10.481, 1.815, 20.753], [2.51, 8.811, 20.951], [1.122, 10.458, 19.047], [9.232, 5.31, 22.34], [6.644, 3.561, 21.243], [5.23, 1.816, 20.759], [2.165, 3.71, 17.154], [8.773, 1.835, 17.12], [2.835, 7.06, 22.765], [10.16, 8.821, 18.626], [2.508, 5.311, 20.953], [2.096, 3.235, 15.207], [8.165, 2.429, 13.557], [7.063, 3.701, 15.512], [9.424, 4.698, 12.378], [1.019, 8.691, 17.08], [8.077, 4.678, 13.925], [2.825, 10.393, 15.151], [7.284, 6.47, 15.135], [5.329, 5.78, 15.029], [8.856, 1.894, 11.707], [6.386, 1.862, 14.612]]}, "structure_after_r2SCAN": {"cell_angstrom": [10.5, 10.5, 28.0], "elements": "O O Si Si O O O O O Si O O O Si Si Si O O Si O Si O O Si O Si O Si O O O O O O O Si Si O Si O Si Si Si O O O Si Si O Si O O O O Si O O Si O O O O O O Si O O O O O Si O Hf O O O O Hf Hf Hf O O O O O Hf O Hf O Hf O O O O Hf Hf O O Hf O O O Hf Hf Hf O O O O Hf O O Hf O O Hf Hf O O O O O O O O Hf O Hf O O O O Hf O O O Hf Hf O Hf O O Hf O O O O O O Yb O O Ce Yb Ce", "tags": "01011100010100111110101100111011011000000010000101000001101110110101001122121222111121212111222212121112122211222112112212211112111212212221121211111111111", "positions_angstrom": [[4.548, 9.423, 6.274], [9.845, 3.395, 9.4], [1.286, 8.733, 8.883], [0.792, 2.691, 9.638], [3.75, 1.606, 13.532], [3.252, 1.012, 10.513], [8.358, 1.677, 8.444], [8.595, 7.397, 7.737], [8.01, 4.345, 7.549], [4.638, 6.351, 10.262], [7.079, 8.586, 5.784], [0.699, 1.631, 10.922], [4.397, 6.359, 8.661], [4.321, 5.8, 7.164], [5.3, 8.356, 12.304], [3.278, 0.019, 13.566], [8.678, 8.585, 9.964], [7.37, 3.083, 10.791], [9.74, 6.028, 11.625], [0.946, 1.65, 8.426], [9.333, 7.329, 9.175], [2.76, 8.645, 8.195], [5.831, 1.132, 9.621], [2.883, 3.017, 13.77], [8.089, 6.135, 5.558], [7.242, 4.876, 6.204], [6.883, 8.592, 12.077], [4.403, 1.908, 9.787], [4.588, 9.768, 12.878], [6.336, 0.711, 5.302], [4.733, 7.88, 10.83], [3.382, 5.66, 11.018], [6.229, 2.314, 7.341], [4.882, 7.226, 13.36], [2.194, 3.666, 12.444], [0.662, 1.818, 6.815], [0.393, 9.435, 6.208], [3.767, 2.085, 8.276], [6.037, 2.273, 5.744], [2.039, 2.406, 6.239], [8.977, 3.139, 8.013], [6.831, 1.205, 8.342], [1.857, 0.399, 11.04], [0.237, 0.528, 5.909], [6.647, 10.227, 7.721], [4.456, 2.57, 5.603], [3.451, 2.866, 6.858], [8.434, 8.791, 11.581], [1.895, 8.942, 5.766], [2.079, 4.778, 11.274], [9.952, 2.892, 6.73], [6.951, 3.549, 5.232], [3.434, 4.455, 7.14], [9.718, 8.455, 5.615], [8.378, 7.651, 6.15], [4.757, 3.17, 10.75], [1.848, 3.85, 9.92], [3.227, 8.516, 6.621], [8.772, 10.341, 11.831], [0.869, 5.808, 11.542], [1.988, -0.059, 12.569], [3.613, 6.975, 6.294], [6.283, 4.307, 12.868], [5.964, 5.461, 10.544], [6.135, 9.835, 6.223], [9.11, 6.015, 10.096], [0.512, 7.299, 9.059], [9.347, 7.535, 12.201], [0.296, 9.447, 7.821], [5.799, 5.492, 6.598], [6.148, 3.995, 11.273], [1.37, 9.613, 10.219], [1.05, -0.608, 20.918], [4.885, 8.147, 20.439], [8.788, 6.356, 18.543], [-0.318, -0.604, 22.391], [0.775, 6.417, 18.84], [8.888, 1.142, 22.018], [1.05, 6.392, 20.917], [8.888, 8.141, 22.021], [6.005, 2.916, 18.78], [3.554, 2.676, 18.008], [3.177, 4.795, 16.77], [8.506, 8.149, 16.819], [4.93, 6.395, 22.397], [7.349, 6.454, 17.1], [7.742, -0.608, 22.446], [4.581, 4.656, 18.32], [2.162, 1.142, 20.634], [9.852, 4.613, 18.342], [5.878, 4.871, 16.875], [0.688, 4.76, 16.826], [-0.317, 6.395, 22.392], [7.742, 2.893, 22.445], [3.635, 8.141, 22.022], [6.299, 6.393, 20.923], [4.006, 4.026, 14.268], [10.135, 4.648, 20.434], [2.007, 9.702, 16.852], [7.41, 1.143, 20.635], [8.82, -0.57, 18.523], [7.208, -0.458, 15.002], [7.329, 2.842, 17.201], [1.05, 2.893, 20.917], [4.668, 8.116, 18.297], [7.742, 6.392, 22.448], [4.931, -0.606, 22.396], [7.411, 4.644, 20.634], [1.041, 1.095, 16.912], [4.771, 1.111, 18.375], [7.413, 8.142, 20.635], [4.931, 2.894, 22.397], [3.634, 4.642, 22.023], [6.011, 8.097, 16.837], [3.499, 6.374, 18.709], [3.635, 1.141, 22.024], [7.35, 9.833, 17.037], [6.031, 6.437, 18.801], [10.136, 8.147, 20.434], [4.884, 4.647, 20.44], [3.254, 7.953, 16.8], [-0.318, 2.894, 22.39], [2.49, 2.893, 22.445], [6.046, -0.628, 18.77], [3.544, -0.432, 18.097], [9.992, 1.118, 18.292], [8.485, 4.508, 16.716], [6.3, -0.608, 20.924], [5.936, 1.096, 16.762], [0.816, 2.957, 18.722], [8.81, 2.868, 18.64], [2.49, -0.608, 22.446], [2.032, 6.41, 17.294], [10.135, 1.147, 20.432], [2.164, 8.143, 20.631], [0.826, 9.816, 18.741], [8.886, 4.642, 22.019], [6.299, 2.893, 20.923], [4.884, 1.148, 20.439], [1.879, 3.083, 16.898], [8.503, 1.202, 16.8], [2.489, 6.392, 22.444], [9.898, 8.17, 18.326], [2.162, 4.643, 20.633], [1.811, 2.778, 14.92], [8.337, 2.233, 13.446], [6.75, 3.079, 15.248], [9.233, 4.774, 12.453], [0.756, 8.082, 16.792], [8.204, 4.297, 14.194], [2.841, 10.09, 15.038], [7.251, 6.1, 15.002], [5.259, 5.586, 14.647], [8.916, 1.909, 11.532], [6.57, 1.232, 14.251]]}, "run_times": ["melt and quench of 2 cells with the learned potential PET-MAD, 64 runs (155 atoms): 1,972 to 4,486 s each on 4 vCPUs (AMD EPYC, Intel Xeon).", "r²SCAN relaxation in VASP, 128 runs (155 atoms): 1,279 to 12,850 s each on 16 vCPUs (AMD EPYC, Intel Xeon).", "HSE06 single point in VASP, 4 runs (155 atoms): 1,274 to 2,523 s each on 16 vCPUs (AMD EPYC, Intel Xeon)."]}